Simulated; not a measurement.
{"formula": "C5H12BaCl2O11P2", "space_group": "C2/m", "property": "band gap", "method": {"name": "HSE06, without phonons or spin–orbit coupling, but for the values that name the coupling", "program": "dft", "known_error": "In our tests on crystals other than halides to which it gave 4 to 6 eV, HSE06 missed 14 measured band gaps by 0.4 eV on average, nearly always too narrow, and 28 edges of absorption by as much, either way."}, "notes": ["HSE06's band edges were sought on its k-mesh, at points where the ground state's bands lie at or near their edges, and where its own levels pointed to a narrower gap. So a place that symmetry doesn't fix is usually taken from those bands, and is only rough.", "Coordinates of k are in the reciprocal axes of the conventional cell."], "structure": {"cell": {"a": 15.695, "b": 7.509, "c": 14.312, "beta": 118.8}, "sites": [["Ba", "4i", 0.2094, 0, 0.4446], ["H", "4i", 0.1536, 0, 0.0195], ["H", "4i", 0.294, 0, 0.9522], ["H", "8j", 0.0193, 0.1038, 0.6896], ["H", "8j", 0.066, 0.3004, 0.457], ["H", "8j", 0.1056, 0.117, 0.0932], ["H", "8j", 0.1155, 0.2646, 0.5788], ["H", "8j", 0.1826, 0.1165, 0.8714], ["C", "4i", 0.1461, 0, 0.0911], ["C", "4i", 0.2266, 0, 0.8771], ["C", "4i", 0.2433, 0, 0.7829], ["C", "4i", 0.2419, 0, 0.1902], ["C", "4i", 0.4959, 0, 0.1955], ["P", "4i", 0.37, 0, 0.716], ["P", "4i", 0.4306, 0, 0.275], ["O", "4i", 0.0169, 0, 0.3085], ["O", "4i", 0.1808, 0, 0.6909], ["O", "4i", 0.2525, 0, 0.2795], ["O", "4i", 0.3188, 0, 0.1718], ["O", "4i", 0.3398, 0, 0.8116], ["O", "8j", 0.0511, 0.3282, 0.6665], ["O", "8j", 0.1282, 0.271, 0.5188], ["O", "8j", 0.159, 0.3296, 0.3441], ["Cl", "8j", 0.0379, 0.3053, 0.8867]], "relaxed_in": "r²SCAN+rVV10", "starting_structure": "a measured one from the Crystallography Open Database"}, "values": {"band_gap_eV": 5.96, "gap_type": "indirect", "valence_top_at": "near k = (1, 0.33, 0)", "conduction_bottom_at": "Γ", "least_direct_gap_eV": 5.99, "least_direct_gap_at": "Γ", "band_gap_with_spin_orbit_eV": 5.96}, "ground_state": {"method": "r²SCAN+rVV10", "program": "dft", "energy_above_hull_meV_per_atom": 195, "band_gap_eV": 4.72, "magnetic_order": "none"}, "notes_on_the_results": {"notes": ["Spin–orbit coupling doesn't change the gap in r²SCAN on this structure, and so is taken not to change HSE06's."]}, "run_times": {"this_property": ["HSE06 single point with band energies (66 atoms, 12 k-points, bands at 5 k-points): 32 s on 32 vCPUs (AMD EPYC).", "r²SCAN single point, 2 runs (66 atoms): 9 s (12 k-points) and 22 s (60 k-points) on 16 vCPUs (AMD EPYC).", "r²SCAN single point with band energies, 2 runs (66 atoms, 12 k-points): 16 s (bands at 15 k-points) and 31 s (bands at 62 k-points) on 16 vCPUs (AMD EPYC).", "r²SCAN+SOC single point with band energies (66 atoms, 12 k-points, with a search for the band edges over many further k-points): 47 s on 16 vCPUs (AMD EPYC).", "Together these used 50 vCPU-minutes.", "Of these, the runs added for a study of the band edges with spin–orbit coupling (methods run: r²SCAN, r²SCAN+SOC) used 33 vCPU-minutes.", "A calculation may also rest on runs that weren't added for it."]}}